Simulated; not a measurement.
{"series": "Ions by the loss of I from BHₙI, in the gas", "what_changes": "the number of H ligands, n", "about": "These values are gathered from the members' own records, and the series may have further members that aren't given here. A pair of members is compared in the methods that have both. The methods disagree on it if two put it in opposite orders, each by more than any stated margin, and it's otherwise too close to tell if one is within that margin. Signs are counted likewise. A percentage is null where the mean size is within the margin. Agreement between methods doesn't show that they're right.", "quantities": [{"quantity": "the threshold at 0 K of dissociative attachment, with the electron on what is lost, in eV", "methods_and_checks": ["A threshold is the least energy that an electron has to bring for the parts at rest, with no barrier or resonance calculated, and a negative one means that the step gives out energy. Single points in PySCF, in a triple-zeta basis with diffuse functions (quadruple zeta for CCSD(T)), on ωB97X-D3(BJ) structures, with a shared spin–orbit shift and, unless the value is vertical, zero-point energy. A member may never have been made. Each ion has the lowest form that any start reached. Other isomers weren't searched for, and may lie lower. Thresholds of attachment aren't checked against measurements."], "members": [{"member": "e⁻ + BI → B + I⁻", "ωB97M-V": 0.43, "PBE0-D3(BJ)": 0.51, "r²SCAN-D4": 0.47, "B2GP-PLYP-D3(BJ)": 0.4, "CCSD(T)": 0.41}, {"member": "e⁻ + BHI → BH + I⁻", "ωB97M-V": -0.26, "PBE0-D3(BJ)": 0.23, "r²SCAN-D4": 0.37, "B2GP-PLYP-D3(BJ)": -0.02, "CCSD(T)": -0.28}, {"member": "e⁻ + BH2I → BH2 + I⁻", "ωB97M-V": 0.75, "PBE0-D3(BJ)": 0.75, "r²SCAN-D4": 0.63, "B2GP-PLYP-D3(BJ)": 0.71, "CCSD(T)": 0.71}], "agreement": {"margin": 0.05, "all methods": {"on_each_member's_sign": {"agree": 2, "disagree": 1}, "on_each_pair's_order": {"agree": 3, "disagree": 0}}, "PBE0-D3(BJ) against ωB97M-V": {"on_each_member's_sign": {"agree": 2, "disagree": 1}, "on_each_pair's_order": {"agree": 3, "disagree": 0}, "mean_difference": 0.19, "mean_absolute_difference_as_percent_of_the_mean_size": 39.6, "mean_absolute_difference_in_changes_between_members_as_percent_of_their_mean_size": 48.5}, "r²SCAN-D4 against ωB97M-V": {"on_each_member's_sign": {"agree": 2, "disagree": 1}, "on_each_pair's_order": {"agree": 3, "disagree": 0}, "mean_difference": 0.183, "mean_absolute_difference_as_percent_of_the_mean_size": 54.9, "mean_absolute_difference_in_changes_between_members_as_percent_of_their_mean_size": 74.3}, "B2GP-PLYP-D3(BJ) against ωB97M-V": {"on_each_member's_sign": {"agree": 2, "disagree": 0, "too_close_to_tell": 1}, "on_each_pair's_order": {"agree": 3, "disagree": 0}, "mean_difference": 0.0567, "mean_absolute_difference_as_percent_of_the_mean_size": 21.5, "mean_absolute_difference_in_changes_between_members_as_percent_of_their_mean_size": 27.7}, "CCSD(T) against ωB97M-V": {"on_each_member's_sign": {"agree": 3, "disagree": 0}, "on_each_pair's_order": {"agree": 3, "disagree": 0}, "mean_difference": -0.0267, "mean_absolute_difference_as_percent_of_the_mean_size": 5.6, "mean_absolute_difference_in_changes_between_members_as_percent_of_their_mean_size": 2.0}}}, {"quantity": "the threshold at 0 K of dissociative ionisation, in eV", "methods_and_checks": ["A threshold is the least energy that an electron has to bring for the parts at rest, with no barrier or resonance calculated, and a negative one means that the step gives out energy. Single points in PySCF, in a triple-zeta basis with diffuse functions (quadruple zeta for CCSD(T)), on ωB97X-D3(BJ) structures, with a shared spin–orbit shift and, unless the value is vertical, zero-point energy. A member may never have been made. Each ion has the lowest form that any start reached. Other isomers weren't searched for, and may lie lower. The check that follows covers only the members that are marked as within it. On 16 measured thresholds of dissociative ionisation (of halomethanes, three hydrides and three carbonyls), ωB97M-V is off by a mean of 0.25 eV (2.1%), which passes the limit of 3% that was set beforehand, as do its trends."], "members": [{"member": "e⁻ + BI → B⁺ + I + 2 e⁻", "ωB97M-V": 11.6, "PBE0-D3(BJ)": 12.12, "r²SCAN-D4": 12.24, "B2GP-PLYP-D3(BJ)": 11.77, "CCSD(T)": 11.59}, {"member": "e⁻ + BHI → BH⁺ + I + 2 e⁻", "ωB97M-V": 12.4, "PBE0-D3(BJ)": 12.73, "r²SCAN-D4": 12.73, "B2GP-PLYP-D3(BJ)": 12.41, "CCSD(T)": 12.44}, {"member": "e⁻ + BH2I → BH2⁺ + I + 2 e⁻", "ωB97M-V": 11.83, "PBE0-D3(BJ)": 12.15, "r²SCAN-D4": 12.18, "B2GP-PLYP-D3(BJ)": 11.83, "CCSD(T)": 11.87}], "agreement": {"margin": 0.05, "all methods": {"on_each_member's_sign": {"agree": 3, "disagree": 0}, "on_each_pair's_order": {"agree": 2, "disagree": 1}}, "PBE0-D3(BJ) against ωB97M-V": {"on_each_member's_sign": {"agree": 3, "disagree": 0}, "on_each_pair's_order": {"agree": 2, "disagree": 0, "too_close_to_tell": 1}, "mean_difference": 0.39, "mean_absolute_difference_as_percent_of_the_mean_size": 3.3, "mean_absolute_difference_in_changes_between_members_as_percent_of_their_mean_size": 25.0}, "r²SCAN-D4 against ωB97M-V": {"on_each_member's_sign": {"agree": 3, "disagree": 0}, "on_each_pair's_order": {"agree": 2, "disagree": 1}, "mean_difference": 0.44, "mean_absolute_difference_as_percent_of_the_mean_size": 3.7, "mean_absolute_difference_in_changes_between_members_as_percent_of_their_mean_size": 38.8}, "B2GP-PLYP-D3(BJ) against ωB97M-V": {"on_each_member's_sign": {"agree": 3, "disagree": 0}, "on_each_pair's_order": {"agree": 3, "disagree": 0}, "mean_difference": 0.06, "mean_absolute_difference_as_percent_of_the_mean_size": 0.5, "mean_absolute_difference_in_changes_between_members_as_percent_of_their_mean_size": 21.2}, "CCSD(T) against ωB97M-V": {"on_each_member's_sign": {"agree": 3, "disagree": 0}, "on_each_pair's_order": {"agree": 3, "disagree": 0}, "mean_difference": 0.0233, "mean_absolute_difference_as_percent_of_the_mean_size": 0.3, "mean_absolute_difference_in_changes_between_members_as_percent_of_their_mean_size": 6.2}}}, {"quantity": "the threshold at 0 K of dissociative attachment, with the electron on what remains, in eV", "methods_and_checks": ["A threshold is the least energy that an electron has to bring for the parts at rest, with no barrier or resonance calculated, and a negative one means that the step gives out energy. Single points in PySCF, in a triple-zeta basis with diffuse functions (quadruple zeta for CCSD(T)), on ωB97X-D3(BJ) structures, with a shared spin–orbit shift and, unless the value is vertical, zero-point energy. A member may never have been made. Each ion has the lowest form that any start reached. Other isomers weren't searched for, and may lie lower. Thresholds of attachment aren't checked against measurements."], "members": [{"member": "e⁻ + BI → B⁻ + I", "ωB97M-V": 3.03, "PBE0-D3(BJ)": 3.02, "r²SCAN-D4": 2.9, "B2GP-PLYP-D3(BJ)": 3.09, "CCSD(T)": 3.1}, {"member": "e⁻ + BHI → BH⁻ + I", "ωB97M-V": 2.53, "PBE0-D3(BJ)": 2.82, "r²SCAN-D4": 2.85, "B2GP-PLYP-D3(BJ)": 2.75, "CCSD(T)": 2.56}, {"member": "e⁻ + BH2I → BH2⁻ + I", "note": "The singlet of BH2⁻ lies too close to its triplet to be sure of its spin.", "ωB97M-V": 3.4, "PBE0-D3(BJ)": 3.32, "r²SCAN-D4": 3.15, "B2GP-PLYP-D3(BJ)": 3.48, "CCSD(T)": 3.39}], "agreement": {"margin": 0.05, "all methods": {"on_each_member's_sign": {"agree": 3, "disagree": 0}, "on_each_pair's_order": {"agree": 2, "disagree": 0, "too_close_to_tell": 1}}, "PBE0-D3(BJ) against ωB97M-V": {"on_each_member's_sign": {"agree": 3, "disagree": 0}, "on_each_pair's_order": {"agree": 3, "disagree": 0}, "mean_difference": 0.0667, "mean_absolute_difference_as_percent_of_the_mean_size": 4.2, "mean_absolute_difference_in_changes_between_members_as_percent_of_their_mean_size": 42.5}, "r²SCAN-D4 against ωB97M-V": {"on_each_member's_sign": {"agree": 3, "disagree": 0}, "on_each_pair's_order": {"agree": 2, "disagree": 0, "too_close_to_tell": 1}, "mean_difference": -0.02, "mean_absolute_difference_as_percent_of_the_mean_size": 7.8, "mean_absolute_difference_in_changes_between_members_as_percent_of_their_mean_size": 65.5}, "B2GP-PLYP-D3(BJ) against ωB97M-V": {"on_each_member's_sign": {"agree": 3, "disagree": 0}, "on_each_pair's_order": {"agree": 3, "disagree": 0}, "mean_difference": 0.12, "mean_absolute_difference_as_percent_of_the_mean_size": 4.0, "mean_absolute_difference_in_changes_between_members_as_percent_of_their_mean_size": 18.4}, "CCSD(T) against ωB97M-V": {"on_each_member's_sign": {"agree": 3, "disagree": 0}, "on_each_pair's_order": {"agree": 3, "disagree": 0}, "mean_difference": 0.03, "mean_absolute_difference_as_percent_of_the_mean_size": 1.2, "mean_absolute_difference_in_changes_between_members_as_percent_of_their_mean_size": 9.2}}}]}